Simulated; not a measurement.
{"formula": "VHSeS", "space_group": "R3m", "property": "electric field gradients and quadrupole couplings", "method": {"name": "r²SCAN+rVV10", "program": "dft", "known_error": "In our tests on 74 crystals, 83 quadrupole couplings of various elements lay typically 10% from the measured ones, and within 25% four times in five, though small ones can be far off."}, "notes": ["The gradients are for atoms at rest. Vzz is the tensor's principal value of largest size. A coupling is the size of eQVzz/h, for the isotope's tabulated quadrupole moment Q (Stone, IAEA, INDC(NDS)-0833, 2021).", "Our tests had no ²H."], "caution": "The crystal's structure or ground state is in some doubt; see the notes after the results.", "structure": {"cell": {"a": 3.188, "c": 19.303}, "sites": [["V", "3a", 0, 0, 0], ["H", "3a", 0, 0, 0.3365], ["Se", "3a", 0, 0, 0.7555], ["S", "3a", 0, 0, 0.5875]], "relaxed_in": "r²SCAN+rVV10", "starting_structure": "a calculated one from the Alexandria database"}, "values": {"sites": {"V": {"Vzz_1e21_V_per_m2": -1.75, "asymmetry": 0.0, "Vzz_axis": "along c", "isotope": "51V", "quadrupole_coupling_size_MHz": 2.2, "highest_NQR_line_MHz": 0.471}, "H": {"Vzz_1e21_V_per_m2": -0.75, "asymmetry": 0.0, "isotope": "2H", "quadrupole_coupling_size_MHz": 0.052, "highest_NQR_line_MHz": 0.039}, "Se": {"Vzz_1e21_V_per_m2": -6.45, "asymmetry": 0.0}, "S": {"Vzz_1e21_V_per_m2": -3.39, "asymmetry": 0.0, "isotope": "33S", "quadrupole_coupling_size_MHz": 5.68, "highest_NQR_line_MHz": 2.84}}}, "ground_state": {"method": "r²SCAN+rVV10", "program": "dft", "energy_above_hull_meV_per_atom": 88, "magnetic_order": "none"}, "notes_on_the_results": {"notes": ["By Löwdin's projections, V's d orbitals hold 3.91 electrons, and dxy + dx²−y² − (dxz + dyz)/2 − dz² is +0.03, with z along the axis of Vzz. These counts move charge from anions to cations, so they compare only between sites with like neighbours, and to about 0.03 electron. A positive imbalance makes Vzz more positive, but uneven p orbitals, which aren't counted, often outweigh it.", "The remaining notes are on the crystal's structure and ground state.", "At its size, the gap in r²SCAN+rVV10 is typically 20 to 40% too narrow, by our tests, and can be under half the real one."]}, "run_times": {"this_property": ["r²SCAN+rVV10 single point with electric field gradients (4 atoms, 722 k-points): 6 s on 4 vCPUs (AMD EPYC).", "r²SCAN+rVV10 single point (4 atoms, 722 k-points): 6 s on 4 vCPUs (AMD EPYC).", "Together these used 48 vCPU-seconds."]}}